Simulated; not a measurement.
{"formula": "RbNaZnBr4", "space_group": "P2_1/m", "property": "band gap", "method": {"name": "HSE06, without phonons or spin–orbit coupling, but for the values that name the coupling", "program": "dft"}, "values": {"band_gap_eV": 4.89, "gap_type": "direct", "valence_top_at": "Γ", "conduction_bottom_at": "Γ", "least_direct_gap_eV": 4.89, "band_gap_with_spin_orbit_eV": 4.81}, "structure": {"cell": {"a": 6.887, "b": 7.321, "c": 9.049, "beta": 108.11}, "sites": [["Rb", "2e", 0.2406, 0.25, 0.0578], ["Na", "2e", 0.2249, 0.25, 0.556], ["Zn", "2e", 0.7813, 0.25, 0.6764], ["Br", "2e", 0.5531, 0.25, 0.4187], ["Br", "2e", 0.6002, 0.25, 0.8648], ["Br", "4f", 0.0147, -0.005, 0.722]], "relaxed_in": "r²SCAN+rVV10", "starting_structure": "a calculated one from the Alexandria database"}, "ground_state": {"method": "r²SCAN+rVV10", "program": "dft", "energy_above_hull_meV_per_atom": 14, "band_gap_eV": 4.23, "magnetic_order": "none"}, "notes_on_the_results": {"notes": ["The gap with spin–orbit coupling is HSE06's, less the 0.08 eV that the coupling takes from the gap in r²SCAN on this structure."], "on_the_method": {"known_error": "In our tests on ten ionic halides to which it gave 4 to 6 eV, HSE06 was 1.1 to 2.6 eV narrower than the measured band gap."}}, "run_times": {"this_property": ["HSE06 single point with band energies (14 atoms, 18 k-points, bands at 6 k-points): 13 s on 16 vCPUs (AMD EPYC).", "r²SCAN single point, 2 runs (14 atoms): 15 s (24 k-points) and 30 s (90 k-points) on 4 vCPUs (Intel Xeon).", "r²SCAN single point with band energies (14 atoms, 24 k-points, bands at 75 k-points): 13 s on 16 vCPUs (Intel Xeon).", "r²SCAN single point with band energies (14 atoms, 24 k-points, bands at 5 k-points): 23 s on 4 vCPUs (Intel Xeon).", "r²SCAN+SOC single point with band energies (14 atoms, 24 k-points, with a search for the band edges over many further k-points): 16 s on 16 vCPUs (Intel Xeon).", "Together these used 16 vCPU-minutes.", "Of these, the runs added for a study of the band edges with spin–orbit coupling (methods run: r²SCAN, r²SCAN+SOC) used 12 vCPU-minutes.", "A calculation may also rest on runs that weren't added for it."]}}